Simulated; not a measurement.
{"formula": "Sr4AuIn", "space_group": "Pnma", "property": "Mössbauer parameters", "of": {"nucleus": "197Au"}, "method": {"name": "r²SCAN", "program": "dft", "known_error": "Those of linear gold(I) were 11 to 38% too small, and those of square-planar gold(III) up to 1.9 mm/s off, most of all where the measured one is near zero. These runs use the DFT code's usual PAW data, as the ground state did."}, "notes": ["The hyperfine field rests on the calculated magnetic order, leaves out its orbital and dipolar parts, which can be as large, and isn't given as a value. It has hardly been tested at this nucleus, and may be several times off.", "Spin–orbit coupling is left out, which can move the gradients at and beside Au and In. In our tests it moved some heavy elements' by next to nothing, and Bi's in Bi₂Se₃ by over half.", "The gradients are those of the magnetic state, whose order, uneven filling of the orbitals or slight distortion can give a site a gradient or an asymmetry that the structure's symmetry forbids.", "The line was fitted to shifts from −1.47 to +2.45 mm/s, so one outside that range may be further off."], "caution": "The crystal's structure or ground state is in some doubt; see the notes after the results.", "structure": {"cell": {"a": 9.309, "b": 4.466, "c": 21.834}, "sites": [["Sr", "4c", 0.0153, 0.25, 0.0705], ["Sr", "4c", 0.0073, 0.25, 0.7745], ["Sr", "4c", 0.1358, 0.25, 0.5555], ["Sr", "4c", 0.1558, 0.25, 0.3563], ["Au", "4c", 0.2423, 0.25, 0.9541], ["In", "4c", 0.2823, 0.25, 0.1874]], "relaxed_in": "r²SCAN", "starting_structure": "a calculated one from the Alexandria database"}, "values": {"sites": {"Au": {"isomer_shift_mm_per_s": null, "quadrupole_splitting_mm_per_s": -1.36, "Vzz_1e21_V_per_m2": -12.7, "asymmetry": 0.2, "Vzz_axis": "at 79° to its shortest bond (to Sr)", "contact_hyperfine_field_T": null}}}, "ground_state": {"method": "r²SCAN", "program": "dft", "energy_above_hull_meV_per_atom": 61, "magnetic_order": "ferromagnetic", "kind_of_order_is_decided_in_this_method": false}, "notes_on_the_results": {"notes": ["The parameters are for atoms at rest. Velocities are for the γ ray of 77.3 keV. The splitting has the sign of eQVzz, for the ground level's tabulated quadrupole moment Q of +547 mb (Stone, IAEA, INDC(NDS)-0833, 2021).", "At Au the isomer shift comes out as +6.64 mm/s.", "At Au the calculation gives a contact hyperfine field of −30.1 T, counted as positive along the crystal's net spin moment.", "By Löwdin's projections in the DFT code, Au's d orbitals hold 9.68 electrons, and dxy + dx²−y² − (dxz + dyz)/2 − dz² is 0.00, with z along the axis of Vzz. These counts move charge from anions to cations, so they compare only between sites with like neighbours, and to about 0.03 electron. A positive imbalance makes Vzz more positive, but uneven p orbitals, which aren't counted, often outweigh it.", "The isomer shift is against a source in Pt, from the density at the nucleus by a straight line that is fitted to the measured shifts of 12 sites. It misses those by nearly a fifth of their range, so the shift isn't given as a value.", "The remaining notes are on the crystal's structure and ground state.", "The magnetic order is undecided, since a rougher run with opposed spins, which are slight within the atomic spheres, ended near or below parallel spins and wasn't followed up. DFT often gives a metal weak moments that the real one lacks, so this one's may not be real."]}, "run_times": {"this_property": ["r²SCAN single point with electric field gradients (24 atoms, 200 k-points, spin-polarised): 4.8 min on 16 vCPUs (Intel Xeon).", "r²SCAN single point with electric field gradients on a coarser k-mesh as a check (24 atoms, 108 k-points, spin-polarised): 4.1 min on 16 vCPUs (Intel Xeon).", "r²SCAN single point (24 atoms, 108 k-points, spin-polarised): 4.0 min on 16 vCPUs (Intel Xeon).", "Together these used 3.4 vCPU-hours."]}}